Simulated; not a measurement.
{"material": "amorphous Nb₆₆Ta₁₃Zn₈Te₁₃ oxide", "family": "optical oxide films and glasses", "design": {"base": "Nb", "second": "Te", "second_percent": 13, "third": "Zn", "third_percent": 8, "fourth": "Ta", "fourth_percent": 13}, "nominal_atomic_percent": {"Nb": 19.91, "O": 69.83, "Ta": 3.92, "Te": 3.92, "Zn": 2.41}, "method": "The learned potential PET-MAD-S 1.6 cooled 6 melts of about 101 atoms (starting temperature 3300 to 3800 K) at 73 to 84 K/ps, with its pressure corrected to DFT's, to 45% of their starting temperature, and then to 300 K in a few ps. r²SCAN+rVV10 then relaxed each glass's atoms and volume at 0 K. Springs kept the hot anions from pairing. So fast a quench leaves more disorder than a real glass has, and the composition may really crystallise or unmix. VASP then calculated the cells in r²SCAN+rVV10 at one k-point, without spin. A cell counts as relaxed if no force is over 0.15 eV/Å. A learned potential proposes how the ions follow a strain or a field, and directions in which it slides are pinned. That can leave one cell's modulus a fifth too high. The moduli are Voigt's averages, an upper bound. Neighbours are counted within 1.32 times the cation's usual distance to its three nearest anions, and their means are over the cations. The mean bond length averages each kind of bond's median. The formation energy is from the elements' crystals and molecules, whose runs had their own cutoff and k-meshes, with no correction. The electrons' responses are plain r²SCAN's. The spectrum is of independent electrons on a finer mesh, with the empty bands raised by HSE06's shift. Tauc's line is fitted where α is 30,000 to 200,000 per cm, and no gap is given where it ends well below the cells' lowest transitions. The index is at 633 nm, from ε∞ in a finite field, with that spectrum's dispersion.", "check_against_measurements": {"summary": "Against measurements on dense films and bulk glasses of oxides and oxynitrides, this method's mean error, and its root-mean-square error in a change, were: density 1% low and 5% (45 cases); Young's modulus 18% low and 21% (29 cases); index 1% high and 3% (34 cases); dielectric constant κ 3% low and 37% (76 cases); Tauc gap 13% low and 23% (31 cases, and 1 with no value). Over amorphous materials of all sorts, they were 1% high and 2% for 50 bond lengths, and 1% high and 13% for 53 coordination numbers. No formation energy or thermal conductivity was compared.", "properties": {"density": {"bar": "met", "least_change_taken_as_resolved": "12%"}, "Young's modulus": {"bar": "missed, with an error in a change of 21% (23% among films), against a bar of 11% and 64% for predicting no change", "least_change_taken_as_resolved": "26%"}, "refractive index": {"bar": "missed, with an error in a change of 4.1% among films, against a bar of 3.5% and 19% for predicting no change", "least_change_taken_as_resolved": "7%"}, "dielectric constant κ": {"bar": "missed, with an error in a change of 37% (45% among films), against a bar of 15% and 90% for predicting no change", "least_change_taken_as_resolved": "57%"}, "Tauc gap": {"bar": "missed, with an error in a change of 23%, against a bar of 9% and 39% for predicting no change", "least_change_taken_as_resolved": "26%"}, "mean bond length": {"bar": "missed, with an error in a change of 2.7% among films, against a bar of 2% and 22% for predicting no change", "least_change_taken_as_resolved": "4%"}, "mean coordination number": {"bar": "missed, with an error in a change of 13% (15% among films), against a bar of 10% and 69% for predicting no change", "least_change_taken_as_resolved": "17%"}}}, "density_g_per_cm3": {"mean": 4.968, "standard_error": 0.06, "cells": 6}, "youngs_modulus_gpa": {"mean": 72.505, "standard_error": 3.077, "cells": 6}, "refractive_index": {"mean": 2.132, "standard_error": 0.008, "cells": 4}, "static_dielectric_constant": {"mean": 23.079, "standard_error": 1.381, "cells": 4}, "tauc_gap_ev": {"mean": 4.152, "standard_error": 0.072, "cells": 4}, "mean_coordination": {"mean": 5.368, "standard_error": 0.083, "cells": 6}, "mean_bond_length_angstrom": {"mean": 1.964, "standard_error": 0.003, "cells": 6}, "formation_energy_ev_per_atom": {"mean": -2.603, "standard_error": 0.006, "cells": 6}, "reuss_lower_bound_on_youngs_modulus_gpa": 59.618, "neighbours": {"Nb": {"O": {"number": 5.708, "median_distance_angstrom": 1.963}}, "O": {"Nb": {"number": 1.623, "median_distance_angstrom": 1.963}, "Ta": {"number": 0.32, "median_distance_angstrom": 1.974}, "Te": {"number": 0.223, "median_distance_angstrom": 1.931}, "Zn": {"number": 0.149, "median_distance_angstrom": 2.008}}, "Ta": {"O": {"number": 5.625, "median_distance_angstrom": 1.974}}, "Te": {"O": {"number": 3.917, "median_distance_angstrom": 1.931}}, "Zn": {"O": {"number": 4.5, "median_distance_angstrom": 2.008}}}, "spectrum": {"note": "Near and below the gap it includes the defect states that so fast a quench leaves.", "photon_energy_ev": [3.2, 3.7, 4.2, 4.7, 5.2, 5.7, 6.2, 6.7, 7.2], "epsilon_2": [0.0, 0.0, 0.053, 0.913, 2.974, 4.918, 5.564, 5.614, 5.289]}, "notes_on_the_results": {"remarks": ["HSE06's highest filled and lowest empty levels at Γ, which may be a defect's, lie 4.03, 4.17, 4.15, 4.01 eV apart in the cells. It puts the six levels on each side of the gap 1.05 eV further apart, on average, than r²SCAN does.", "Tauc's line is fitted to the cells' mean r²SCAN spectrum of independent electrons, raised by that much, where α is 30,000 to 200,000 cm⁻¹. α first reaches 10,000 cm⁻¹ at 4.30 eV and 100,000 cm⁻¹ at 4.80 eV.", "The cells' own indices are 2.115, 2.148, 2.143, 2.121, and those cells' mean density is 4.889 g/cm³."]}, "run_times": ["melt and quench on the learned potential PET-MAD-S 1.6 (with VASP's single points, to correct its pressure), 6 runs (100 to 102 atoms): 6,526 to 7,061 s each on 4 vCPUs (AMD EPYC).", "r²SCAN+rVV10 relaxation in VASP, 6 runs (100 to 102 atoms): 857 to 3,128 s each on 16 vCPUs (AMD EPYC, Intel Xeon).", "r²SCAN response to a field in VASP, 4 runs (100 to 102 atoms): 2,947 to 4,434 s each on 16 vCPUs (AMD EPYC, Intel Xeon).", "r²SCAN response to a field in VASP (again, by damped steps, as the Born charges had missed their sum rule) (100 atoms): 4,936 s on 16 vCPUs (AMD EPYC).", "r²SCAN+rVV10 force constants in VASP, 4 runs (100 to 102 atoms): 1,043 to 2,090 s each on 16 vCPUs (AMD EPYC).", "r²SCAN+rVV10 elastic constants in VASP, 6 runs (100 to 102 atoms): 1,765 to 3,091 s each on 16 vCPUs (AMD EPYC).", "HSE06 levels in VASP, 4 runs (100 to 102 atoms): 281 to 408 s each on 16 vCPUs (AMD EPYC).", "r²SCAN optical spectrum in VASP, 4 runs (100 to 102 atoms): 647 to 1,638 s each on 16 vCPUs (AMD EPYC, Intel Xeon)."]}